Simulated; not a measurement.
{"formula": "Zn0.25Mg0.75TiO3", "space_group": "R-3", "property": "random alloy", "of": {"alloy": "Zn1-xMgxTiO3", "x": 0.75}, "method": {"name": "r²SCAN on a special quasirandom cell of 120 atoms, at 0 K and without the entropy of mixing; the gap is HSE06's without spin–orbit coupling, self-consistent on one k-point, plus what a dense mesh adds in the end members, and with degenerate band edges averaged", "program": "The DFT code, and icet 4.0 for the arrangement"}, "notes": ["In our tests two codes' mixing energies differed by up to 1.3 meV per atom, which here would be 0.03 eV in the interaction parameter.", "The distances are means over each shared site's 6 nearest atoms.", "The formation energy is relative to hcp Mg, hcp Zn, ω-Ti (lower in r²SCAN than its usual form) and O₂ molecules.", "Coordinates of k are in the reciprocal axes of the conventional cell."], "caution": "Some of these results are doubtful; see the notes after them.", "values": {"band_gap_eV": 5.06, "band_gap_with_spin_orbit_eV": 5.05, "gap_type": null, "bowing_at_this_x_eV": null, "end_members_gaps_in_this_structure_eV": {"ZnTiO3": 4.77, "MgTiO3": 5.31}, "mixing_energy_meV_per_atom": -0.7, "interaction_parameter_eV_per_shared_site": -0.02, "formation_energy_eV_per_atom": -3.095, "density_g_per_cm3": 4.23, "volume_Å3_per_atom": 10.25, "volume_above_vegards_law_percent": 0.0, "mean_nearest_neighbour_distances_Å": {"Zn–O": 2.12, "Mg–O": 2.1}}, "structure": {"cell": {"a": 5.057, "c": 13.885}, "sites": [[{"Zn": 0.25, "Mg": 0.75}, "6c", 0, 0, 0.1439], ["Ti", "6c", 0, 0, 0.3556], ["O", "18f", 0.0173, 0.3713, 0.9202]], "relaxed_in": "r²SCAN", "starting_structure": "one between the relaxed ZnTiO3 and MgTiO3, both begun in the structure of ZnTiO3, which is a calculated one from the Materials Project"}, "ground_state": {"method": "r²SCAN", "program": "dft", "energy_above_hull_meV_per_atom": 2}, "notes_on_the_results": {"notes": ["The valence top has only 40% of its weight near k = (0, 0, 0.14), unlike an end member's, so the gap counts as neither direct nor indirect. It may be narrower in a larger cell.", "The bowing has no value, since a band edge is unlike the end members'. Taken as they stand, the gaps would give 0.87 eV.", "That figure is of the gap from near k = (0, 0, 0.14) to near k = (0.09, 0.39, 0.33), which is 4.95 eV in ZnTiO3 and 5.31 in MgTiO3.", "The structure is the supercell's average, in ZnTiO3's symmetry, and the atoms lie up to 0.07 Å from its sites. A learned potential took the relaxation's first steps, and DFT finished it."], "on_the_method": {"known_error": "In our tests on 35 oxides of early transition metals to which it gave over 4 eV, HSE06's gap was always wider than the measured one, mostly an edge of absorption, by 1.0 eV on average."}}, "run_times": {"this_property": ["r²SCAN single point, 2 runs (10 atoms): 6 s (432 k-points) and 9 s (98 k-points, spin-polarised) on 4 vCPUs (Intel Xeon).", "r²SCAN relaxation (10 atoms, 98 k-points, 5 steps): 7 s on 4 vCPUs (Intel Xeon 6975P-C).", "r²SCAN single point with band energies, 3 runs (10 atoms, 98 k-points): from 5 s (bands at 30 k-points) to 11 s (bands at 31 k-points) on 4 vCPUs (Intel Xeon), summing to 23 s.", "The learned potential PET-MAD, first guess at the structure, which DFT may not use (10 atoms): 11 s on 4 vCPUs (AMD EPYC).", "r²SCAN single point, 4 runs (10 atoms): from 8 s (98 k-points, spin-polarised) to 13 s (432 k-points) on 4 vCPUs, summing to 41 s.", "r²SCAN relaxation (10 atoms, 98 k-points, 6 steps): 11 s on 4 vCPUs (Intel Xeon).", "r²SCAN relaxation (120 atoms, 2×2×2 k-mesh, 4 steps): 48 s on 16 vCPUs (AMD EPYC).", "r²SCAN single point with band energies, 5 runs (10 atoms): from 6 s (12 k-points, bands at 4 k-points) to 12 s (98 k-points, bands at 66 k-points) on 4 vCPUs (Intel Xeon), summing to 45 s.", "r²SCAN single point with band energies (120 atoms, 1 k-point, bands at 10 k-points): 59 s on 16 vCPUs (Intel Xeon).", "The learned potential PET-MAD, relaxations of the shaken end members, with the choice of their supercell (120 atoms): 42 s on 4 vCPUs (AMD EPYC).", "HSE06 single point with band energies, 4 runs (10 atoms, bands at 4 k-points): from 8 s (12 k-points) to 19 s (4×4×4 k-mesh) on 16 vCPUs, summing to 52 s.", "icet and the learned potential PET-MAD, search for a special quasirandom structure, and its relaxation to start DFT from (120 atoms): 38 s on 4 vCPUs (AMD EPYC).", "r²SCAN+SOC single point with band energies, 2 runs (10 atoms, 12 k-points, bands at 4 k-points): 12 to 13 s each on 4 vCPUs (Intel Xeon).", "HSE06 single point with unfolded bands (120 atoms, 1 k-point, bands at 4 k-points): 29 min on 16 vCPUs (Intel Xeon).", "Together these used 8.7 vCPU-hours.", "Its runs, timed or not, include those on its pure end members."]}}